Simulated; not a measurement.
{"formula": "InGaN2", "space_group": "I-42d", "property": "Seebeck coefficient against doping and temperature", "of": {"carriers": "holes"}, "method": {"name": "Boltzmann equation at a constant relaxation time, on HSE06's bands with spin–orbit coupling, as our own script fitted them to its levels and r²SCAN's", "program": "The DFT code and BoltzTraP2 26.3.1", "known_error": "In our tests on 16 doped crystals with gaps under 1 eV in r²SCAN, it missed 66 measured coefficients by 20 μV/K in the median, and nine in ten by under 70."}, "notes": ["BoltzTraP2 interpolated the bands from 204 k-points that symmetry leaves distinct, and misses further points near the edges by about 2 meV.", "Each mass is that of one parabolic band with as many holes and the same conductivity or Seebeck coefficient.", "The values without an axis are for grains of all orientations side by side.", "While one sign of carrier conducts, the coefficient depends on how the relaxation time changes with energy, and not on its length. The second set of values has scattering in proportion to the density of states, which in doped crystals missed measurements by more, nearly always falling short, and sometimes had the wrong sign.", "Doping only moves the Fermi level in the static crystal's bands, which is crude at 10²¹ per cm³. Phonon drag and polarons are left out, and whether the crystal can be so doped or so heated isn't calculated."], "caution": "Some of these results are doubtful; see the notes after them.", "structure": {"cell": {"a": 4.771, "c": 9.364}, "sites": [["In", "4a", 0, 0, 0], ["Ga", "4b", 0, 0, 0.5], ["N", "8d", 0.2863, 0.25, 0.125]], "relaxed_in": "r²SCAN", "starting_structure": "a calculated one from the Alexandria database"}, "values": {"net_doping_per_cm3": [1e+18, 1e+19, 1e+20, 1e+21], "seebeck_coefficient_microvolt_per_K": {"300 K": [598, 402, 220, 80], "600 K": [707, 509, 314, 139], "900 K": [764, 566, 369, 183]}, "seebeck_coefficient_with_scattering_by_density_of_states_microvolt_per_K": {"300 K": [480, 289, 139, 52], "600 K": [625, 428, 242, 97], "900 K": [684, 497, 304, 133]}, "seebeck_coefficient_by_axis_microvolt_per_K": {"a": {"300 K": [601, 405, 221, 79], "600 K": [707, 509, 314, 139], "900 K": [763, 565, 368, 182]}, "c": {"300 K": [593, 398, 220, 81], "600 K": [707, 509, 315, 140], "900 K": [764, 566, 370, 184]}}, "conductivity_over_relaxation_time_1e18_per_ohm_m_s": {"300 K": [0.03, 0.3, 2.9, 28], "600 K": [0.029, 0.29, 2.8, 28], "900 K": [0.028, 0.28, 2.8, 27]}, "conductivity_over_relaxation_time_by_axis_1e18_per_ohm_m_s": {"a": {"300 K": [0.029, 0.29, 2.9, 28], "600 K": [0.028, 0.28, 2.8, 27], "900 K": [0.027, 0.27, 2.7, 26]}, "c": {"300 K": [0.032, 0.31, 3.0, 29], "600 K": [0.03, 0.3, 2.9, 29], "900 K": [0.029, 0.29, 2.9, 28]}}, "undoped_seebeck_coefficient_microvolt_per_K": {"900 K": -590}, "undoped_seebeck_coefficient_with_scattering_by_density_of_states_microvolt_per_K": {"900 K": -803}, "undoped_seebeck_coefficient_by_axis_microvolt_per_K": {"a": {"900 K": -594}, "c": {"900 K": -582}}, "undoped_conductivity_over_relaxation_time_1e18_per_ohm_m_s": {"900 K": 0.0007}, "undoped_conductivity_over_relaxation_time_by_axis_1e18_per_ohm_m_s": {"a": {"900 K": 0.0007}, "c": {"900 K": 0.00071}}, "undoped_carriers_of_each_sign_per_cm3": {"900 K": 3400000000000000.0}, "fermi_level_below_the_valence_band_top_eV": {"300 K": [-0.1, -0.04, 0.03, 0.16], "600 K": [-0.27, -0.15, -0.03, 0.14], "900 K": [-0.47, -0.29, -0.11, 0.11]}, "conductivity_mass_in_electron_masses": {"300 K": [0.94, 0.94, 0.96, 1.0], "600 K": [0.99, 0.99, 0.99, 1.0], "900 K": [1.0, 1.0, 1.0, 1.0]}, "seebeck_mass_in_electron_masses": {"300 K": [2.3, 2.3, 2.5, 2.8], "600 K": [2.6, 2.6, 2.7, 2.8], "900 K": [2.7, 2.7, 2.7, 2.8]}, "highest_power_factor_over_relaxation_time_1e10_W_per_m_K2_s": {"300 K": 19, "600 K": 54, "900 K": 90}, "doping_at_that_power_factor_per_cm3": {"300 K": 5e+20, "600 K": 1e+21, "900 K": 1e+21}, "seebeck_coefficient_at_that_power_factor_microvolt_per_K": {"300 K": 115, "600 K": 139, "900 K": 183}, "gap_of_these_bands_eV": 1.5}, "ground_state": {"method": "r²SCAN", "program": "dft", "energy_above_hull_meV_per_atom": 33, "magnetic_order": "none"}, "notes_on_the_results": {"notes": ["The bands are r²SCAN's, corrected by a fit to HSE06's own levels at 43 k-points. Near the edges the fit misses a point that is left out of it by about 3 meV, on average.", "The bands have a gap of 1.50 eV, against a gap of 0.78 eV in r²SCAN with spin–orbit coupling.", "Within 0.3 eV of their top, the valence bands have maxima at Γ (one valley) and at Γ (one valley, shared by 2 bands, 0.04 eV lower).", "At 900 K and light doping, the undoped crystal's own electrons and holes shrink the second set's values, which then hang on the gap.", "The undoped values hang on the gap, and the coefficient above all on the assumption that electrons and holes have the same relaxation time. At 900 K they hold only for a perfect crystal, since a real one's defects can outnumber so few carriers. At 900 K the coefficient can be tens of μV/K off, since the sums count no state over 18 kT from the Fermi level. At 300 and 600 K the gap is too wide for the sums to give them.", "The highest power factor is sought among the dopings of 10¹⁷ to 10²¹ per cm³ that give the coefficient the carriers' own sign, and leave the Fermi level within 0.5 eV of the gap. At 600 and 900 K it is still rising at one of those limits.", "The remaining notes are on the crystal's structure and ground state.", "At its size, the gap in r²SCAN is typically 20 to 40% too narrow, by our tests, and can be under half the real one."]}, "run_times": {"this_property": ["r²SCAN+SOC single point with band energies, 3 runs (8 atoms, 200 k-points): from 7 s (bands at 48 k-points) to 14 s (bands at 84 k-points) on 16 vCPUs (AMD EPYC), summing to 35 s.", "r²SCAN+SOC single point with band energies, 3 runs (8 atoms, 200 k-points): from 15 s (bands at 8 k-points) to 20 s (bands at 12 k-points) on 4 vCPUs (AMD EPYC), summing to 51 s.", "Gaussian-process model of a hybrid's correction to the bands, 3 runs: 1 to 2 s each on 4 vCPUs (AMD EPYC), summing to 4 s.", "HSE06+SOC single point with band energies, 2 runs (8 atoms, 75 k-points, light settings): 48 s (bands at 13 k-points) and 77 s (bands at 18 k-points) on 16 vCPUs (AMD EPYC).", "BoltzTraP2, band interpolation and Boltzmann transport (8 atoms, 10 bands, 204 irreducible k-points): 18 s on 4 vCPUs (AMD EPYC).", "BoltzTraP2, band interpolation and search for valleys (8 atoms, 10 bands, 204 irreducible k-points): 17 s on 4 vCPUs (AMD EPYC).", "Together these used 49 vCPU-minutes."]}}